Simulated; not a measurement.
{"formula": "Na2CaCoF6", "space_group": "P2_1/c", "property": "orbital make-up of the electronic states", "method": {"name": "r²SCAN+U (U = 2.3 eV on Co), with Löwdin's projections of the states", "program": "our DFT code", "known_error": "In our tests on eleven compounds of Cr to Ni, VASP's U, which acts on other orbitals than our DFT code's, gave the d states 1 to 9 points more of the valence edge, in one made the lowest empty state another band's, and moved the d states' centre up by up to 0.4 eV and the anion's p down by up to 0.6 in the five where those were compared, while another choice of orbitals often changes a share by 10 to 60% of itself."}, "notes": ["Our DFT code projects the states on free atoms' orbitals, made orthogonal by Löwdin's method, and our own script averages over energy, so counts and shares are approximate.", "A shell's centre is the mean energy of the middle 80% of its filled states, over all its element's atoms, and its marks are the means around their 10% and 90% points. Its count includes its share of the bonds, so a formally empty shell has one too.", "What a shell has below the lowest energy that is counted, as in the 2s bands of N, O and F, is left out, so its count can be short.", "Energies are from the valence-band top, and states are counted down to −12 eV. A shell may have gaps between its marks, so its centre is a mean and needn't be a level. Weight in a distant band can pull a mark far out, and the centre too.", "The U lowers the filled states of the shell that it acts on and raises the empty ones, so these figures depend on its size.", "The shares of the highest filled and the lowest empty state are means over any states that are degenerate with them. Those within 0.3 eV can differ, since a flatter band nearby can outweigh that state.", "The rest of the states lies in shells that aren't named, such as most elements' outer s, or in no orbital, as between the atoms. Most metals' empty p shells aren't projected on, so their neighbours' counts and shares take in part of that weight.", "The empty d shell of Ca is projected on for the shares, and not for the counts.", "The d shell of Ca is wide enough to take in part of the neighbours' states, so its weight in the filled states can be too high.", "The remaining notes are on the crystal's structure and ground state.", "In our tests on five chlorides and bromides, the gap in r²SCAN with a U was up to 1.5 eV too narrow. We have tested no fluoride, whose gap may be several eV too narrow.", "r²SCAN+U can choose the wrong magnetic order, or give one to a crystal that really has none."], "caution": "The crystal's structure or ground state is in some doubt; see the notes after the results.", "structure": {"cell": {"a": 5.55, "b": 5.793, "c": 9.71, "beta": 124.23}, "sites": [["Na", "4e", 0.2705, 0.061, 0.7506], ["Ca", "2a", 0, 0, 0], ["Co", "2d", 0.5, 0, 0.5], ["F", "4e", 0.1336, 0.0639, 0.2628], ["F", "4e", 0.2709, 0.6843, 0.0671], ["F", "4e", 0.3928, 0.2061, 0.0704]], "relaxed_in": "r²SCAN+U (U = 2.3 eV on Co)", "starting_structure": "a calculated one from the Alexandria database"}, "values": {"filled_shells": {"Co 3d": {"electrons_per_atom": 7.1, "centre_eV": -2.07, "lower_mark_eV": -5.1, "upper_mark_eV": 0.0}, "F 2p": {"electrons_per_atom": 5.8, "centre_eV": -3.61, "lower_mark_eV": -4.8, "upper_mark_eV": -2.6}}, "shares_within_0.3_eV_of_the_valence_band_top_percent": {"Co 3d": 88, "F 2p": 12}, "shares_within_0.3_eV_of_the_conduction_band_bottom_percent": {"Co 3d": 96, "F 2p": 3, "the rest": 1}, "shares_of_the_highest_filled_state_percent": {"Co 3d": 87, "F 2p": 13}, "shares_of_the_lowest_empty_state_percent": {"Co 3d": 95, "F 2p": 3, "the rest": 2}, "other_spins_edge_below_the_valence_band_top_eV": 0.85, "other_spins_edge_above_the_conduction_band_bottom_eV": 0.58, "top_and_bottom_have_opposite_spins": false}, "ground_state": {"method": "r²SCAN+U", "program": "our DFT code", "energy_above_hull_meV_per_atom": 43, "magnetic_order": "ferromagnetic", "kind_of_order_is_decided_in_this_method": false}, "notes_on_the_results": {"notes": ["The remaining notes are on the crystal's structure and ground state.", "The magnetic order is undecided, since the lowest states are too close to rank with confidence.", "The electrons with a U may settle in several states, and this is the lowest that a search found in this cell."]}, "run_times": {"this_property": ["Our DFT code, r²SCAN+U single point with density of states, 2 runs (20 atoms, 75 k-points, 700-point k-mesh for the density of states, spin-polarised): 98 s to 2.3 min each on 16 vCPUs (Intel Xeon).", "Of these, the runs added for the analysis of the shells (methods run: r²SCAN+U) used 26 vCPU-minutes.", "Of these, the runs added for the analysis of the band edges (methods run: r²SCAN+U) used 37 vCPU-minutes.", "A calculation may also rest on runs that weren't added for it."]}}